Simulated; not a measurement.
{"formula": "Ba3Hg10In", "space_group": "Immm", "property": "optical response and colour of a metal", "method": {"name": "r²SCAN", "program": "dft", "known_error": "In our tests on 21 metals, its reflectance near 633 nm missed the measured one by 4 percentage points in the median, but by 19 to 28 in copper, TiN and AuAl₂, and in an earlier test by 38 in VN."}, "notes": ["The spectrum is that of independent particles, without local fields or spin–orbit coupling. The free electrons' damping isn't calculated, but taken as 0.1 eV. The transitions between bands are smeared by 0.1 eV, and their lifetimes, which would smooth peaks and dips, are left out.", "A reflectance is a flat surface's at normal incidence, and the colour is that of its mirror reflection in daylight. They and ε are means over polarisations. The film is free-standing and has that mean ε, and the sunlight is AM1.5G. The sphere is far smaller than the wavelength, and a value for a range is a mean over photon energy.", "The lowest plasmon is taken as the first energy at which ε₁ rises through zero with an ε₂ under 2, or under 5 if that zero is sharp. The strongest peak of energy loss can lie far higher."], "structure": {"cell": {"a": 5.245, "b": 10.089, "c": 15.21}, "sites": [["Ba", "2a", 0, 0, 0], ["Ba", "4i", 0, 0, 0.2983], ["Hg", "4h", 0, 0.1822, 0.5], ["Hg", "8l", 0, 0.2865, 0.1422], ["Hg", "8l", 0, 0.3568, 0.3404], ["In", "2d", 0.5, 0, 0.5]], "relaxed_in": "r²SCAN", "starting_structure": "a calculated one from the Materials Project"}, "values": {"unscreened_plasma_energy_of_free_electrons_eV": 3.03, "least_unscreened_plasma_energy_over_polarisations_eV": 2.57, "polarisation_of_plasmon_and_onset": "along a", "lowest_plasmon_eV": 6.72, "interband_onset_eV": null, "reflectance_percent": {"450 nm": 62, "550 nm": 62, "633 nm": 64, "650 nm": 65}, "permittivity_at_633_nm": {"ε1": -9.5, "ε2": 18}, "interband_ε2": {"0.5 eV": 89, "0.75 eV": 62, "1 eV": 40, "1.25 eV": 33, "1.5 eV": 27, "2 eV": 17, "3 eV": 9.0, "5 eV": 2.6}, "plasmonic_quality_−ε1/ε2_at_633_nm": 0.53, "colour_CIELAB": {"L*": 83, "a*": 1, "b*": 0, "C*": 1}, "sunlight_absorbed_by_an_opaque_piece_percent": 34, "daylight_through_a_10_nm_film_percent": 25, "width_of_hyperbolic_range_eV": 0.0, "absorption_of_a_small_sphere_in_water_um2_per_um3": {"400 to 700 nm": 19, "700 to 1350 nm": 4.6}, "mean_interband_ε2_from_800_to_2500_nm": 48}, "ground_state": {"method": "r²SCAN", "program": "dft", "energy_above_hull_meV_per_atom": 1, "magnetic_order": "none"}, "notes_on_the_results": {"notes": ["The free electrons' plasma energy is 3.03 eV (3.4 along a, 2.6 along b and 3.0 along c). The plasmon is given for light polarised along a, where the crystal conducts best. With the transitions between bands, the lowest plasmon lies at 6.72 eV, where that polarisation's ε₁ rises through zero and ε₂, with the free electrons' part, is 1.3. By axis, the lowest plasmons are: 6.72 eV along a, 6.60 eV (a zero at 0.47 eV is too damped) along b and 6.83 eV along c.", "For light polarised along a, the ε₂ of the transitions between bands is already over 1 at 0.3 eV, the lowest energy that is looked at, so no onset is given. A clear window, in which it stays under 1 just above the plasmon, is looked for only where the plasmon lies under 5 eV.", "At 633 nm, depending on the polarisation, it reflects 62% along a, 68% along b and 62% along c, a contrast of 7 points by the unrounded values.", "The absorption of a small sphere of it in water has no strong, clear peak between 0.5 and 5 eV, but rises to 196 μm² per μm³ by 5 eV. The sphere's plasmon needs ε₁ near −3.5 and a small ε₂.", "From 0.84 eV to 1.19 eV, ε₁ is negative for one polarisation and positive for another, and that is the widest of several such stretches. But to count as hyperbolic it has to be larger in size than ε₂ in both, and no such range is 0.05 eV wide. Within that stretch it comes nearest at 1.00 eV, where ε is −37 + 44i along a, 6.5 + 46i along b and −14 + 32i along c."]}, "run_times": {"this_property": ["r²SCAN single point with independent-particle optics (14 atoms, 144 k-points, 247 bands, k·p interpolation between the k-points): 4.0 min on 4 vCPUs (AMD EPYC)."]}}